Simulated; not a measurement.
{"series": "A free film of a compound in the phase monoclinic (P2₁/c) with (001) faces, 6 layers of cations thick, in a 2×1 cell, at its crystal's own lattice, bare, doped with 1 × (1 Zn for the host's cation and 1 O vacancy) in the cell", "what_changes": "the compound", "about": "These values are gathered from the members' own records, and the series may have further members that aren't given here. A pair of members is compared in the methods that have both. The methods disagree on it if two put it in opposite orders, each by more than any stated margin, and it's otherwise too close to tell if one is within that margin. Signs are counted likewise. A percentage is null where the mean size is within the margin. Agreement between methods doesn't show that they're right.", "quantities": [{"quantity": "the segregation energy from the middle to the top layer, in eV for each atom of the first-named dopant", "methods_and_checks": ["Single points, in VASP unless another code is named, on r²SCAN+rVV10 structures that the learned potential PET-MAD searched, at 0 K with static nuclei. One-shot HSE06 is HSE06's energy and levels on r²SCAN+rVV10's orbitals, without self-consistency. Each member is in the lowest form that was found to keep its phase and its dopants' depth, and their sites in those needn't be alike. r²SCAN+rVV10's segregation energies, against 4 estimated from annealed surfaces (Y in ZrO2 and Al2O3, Ca in MgO and Mg in Al2O3): 143% off on average (our mark is 50%), and 3 are too large in size; 4 of 4 have the right sign. This missed our marks. Their trends across dopants, and the solution energies, are unchecked. A search with twice the effort, from another seed, found a lower form, by over 0.05 eV a cell, in 3 of 35 of the dopants' depths that keep their phase. The largest gain was 1.05 eV a cell, or 70% of their mean solution energy."], "members": [{"member": "ZrO2", "note": "Its record lists doubts.", "r²SCAN+rVV10": -1.738, "r²SCAN": -1.711, "PBEsol": -1.63, "LDA": -1.769, "one-shot HSE06": -1.733}, {"member": "Hf0.5Zr0.5O2", "note": "Its record lists doubts.", "r²SCAN+rVV10": -1.776, "r²SCAN": -1.738, "PBEsol": -1.819, "LDA": -2.015, "one-shot HSE06": -1.84}], "agreement": {"margin": 0.03, "all methods": {"on_each_member's_sign": {"agree": 2, "disagree": 0}, "on_each_pair's_order": {"agree": 0, "disagree": 0, "too_close_to_tell": 1}}, "r²SCAN against r²SCAN+rVV10": {"on_each_member's_sign": {"agree": 2, "disagree": 0}, "on_each_pair's_order": {"agree": 0, "disagree": 0, "too_close_to_tell": 1}, "mean_difference": 0.0325, "mean_absolute_difference_as_percent_of_the_mean_size": 1.8, "mean_absolute_difference_in_changes_between_members_as_percent_of_their_mean_size": 28.9}, "PBEsol against r²SCAN+rVV10": {"on_each_member's_sign": {"agree": 2, "disagree": 0}, "on_each_pair's_order": {"agree": 1, "disagree": 0}, "mean_difference": 0.0325, "mean_absolute_difference_as_percent_of_the_mean_size": 4.3, "mean_absolute_difference_in_changes_between_members_as_percent_of_their_mean_size": 397.4}, "LDA against r²SCAN+rVV10": {"on_each_member's_sign": {"agree": 2, "disagree": 0}, "on_each_pair's_order": {"agree": 1, "disagree": 0}, "mean_difference": -0.135, "mean_absolute_difference_as_percent_of_the_mean_size": 7.7, "mean_absolute_difference_in_changes_between_members_as_percent_of_their_mean_size": 547.4}, "one-shot HSE06 against r²SCAN+rVV10": {"on_each_member's_sign": {"agree": 2, "disagree": 0}, "on_each_pair's_order": {"agree": 1, "disagree": 0}, "mean_difference": -0.0295, "mean_absolute_difference_as_percent_of_the_mean_size": 2.0, "mean_absolute_difference_in_changes_between_members_as_percent_of_their_mean_size": 181.6}}}, {"quantity": "the segregation energy from the middle to the second layer, in eV for each atom of the first-named dopant", "methods_and_checks": ["Single points, in VASP unless another code is named, on r²SCAN+rVV10 structures that the learned potential PET-MAD searched, at 0 K with static nuclei. One-shot HSE06 is HSE06's energy and levels on r²SCAN+rVV10's orbitals, without self-consistency. Each member is in the lowest form that was found to keep its phase and its dopants' depth, and their sites in those needn't be alike. r²SCAN+rVV10's segregation energies, against 4 estimated from annealed surfaces (Y in ZrO2 and Al2O3, Ca in MgO and Mg in Al2O3): 143% off on average (our mark is 50%), and 3 are too large in size; 4 of 4 have the right sign. This missed our marks. Their trends across dopants, and the solution energies, are unchecked. A search with twice the effort, from another seed, found a lower form, by over 0.05 eV a cell, in 3 of 35 of the dopants' depths that keep their phase. The largest gain was 1.05 eV a cell, or 70% of their mean solution energy."], "members": [{"member": "ZrO2", "note": "Its record lists doubts.", "r²SCAN+rVV10": -0.558, "r²SCAN": -0.597, "PBEsol": -0.561, "LDA": -0.548, "one-shot HSE06": -0.681}, {"member": "Hf0.5Zr0.5O2", "note": "Its record lists doubts.", "r²SCAN+rVV10": -0.498, "r²SCAN": -0.546, "PBEsol": -0.666, "LDA": -0.71, "one-shot HSE06": -0.735}], "agreement": {"margin": 0.03, "all methods": {"on_each_member's_sign": {"agree": 2, "disagree": 0}, "on_each_pair's_order": {"agree": 0, "disagree": 1}}, "r²SCAN against r²SCAN+rVV10": {"on_each_member's_sign": {"agree": 2, "disagree": 0}, "on_each_pair's_order": {"agree": 1, "disagree": 0}, "mean_difference": -0.0435, "mean_absolute_difference_as_percent_of_the_mean_size": 8.2, "mean_absolute_difference_in_changes_between_members_as_percent_of_their_mean_size": 15.0}, "PBEsol against r²SCAN+rVV10": {"on_each_member's_sign": {"agree": 2, "disagree": 0}, "on_each_pair's_order": {"agree": 0, "disagree": 1}, "mean_difference": -0.0855, "mean_absolute_difference_as_percent_of_the_mean_size": 16.2, "mean_absolute_difference_in_changes_between_members_as_percent_of_their_mean_size": 275.0}, "LDA against r²SCAN+rVV10": {"on_each_member's_sign": {"agree": 2, "disagree": 0}, "on_each_pair's_order": {"agree": 0, "disagree": 1}, "mean_difference": -0.101, "mean_absolute_difference_as_percent_of_the_mean_size": 21.0, "mean_absolute_difference_in_changes_between_members_as_percent_of_their_mean_size": 370.0}, "one-shot HSE06 against r²SCAN+rVV10": {"on_each_member's_sign": {"agree": 2, "disagree": 0}, "on_each_pair's_order": {"agree": 0, "disagree": 1}, "mean_difference": -0.18, "mean_absolute_difference_as_percent_of_the_mean_size": 34.1, "mean_absolute_difference_in_changes_between_members_as_percent_of_their_mean_size": 190.0}}}, {"quantity": "the segregation energy from the second to the top layer, in eV for each atom of the first-named dopant", "methods_and_checks": ["Single points, in VASP unless another code is named, on r²SCAN+rVV10 structures that the learned potential PET-MAD searched, at 0 K with static nuclei. One-shot HSE06 is HSE06's energy and levels on r²SCAN+rVV10's orbitals, without self-consistency. Each member is in the lowest form that was found to keep its phase and its dopants' depth, and their sites in those needn't be alike. r²SCAN+rVV10's segregation energies, against 4 estimated from annealed surfaces (Y in ZrO2 and Al2O3, Ca in MgO and Mg in Al2O3): 143% off on average (our mark is 50%), and 3 are too large in size; 4 of 4 have the right sign. This missed our marks. Their trends across dopants, and the solution energies, are unchecked. A search with twice the effort, from another seed, found a lower form, by over 0.05 eV a cell, in 3 of 35 of the dopants' depths that keep their phase. The largest gain was 1.05 eV a cell, or 70% of their mean solution energy."], "members": [{"member": "ZrO2", "note": "Its record lists doubts.", "r²SCAN+rVV10": -1.18, "r²SCAN": -1.114, "PBEsol": -1.069, "LDA": -1.221, "one-shot HSE06": -1.052}, {"member": "Hf0.5Zr0.5O2", "note": "Its record lists doubts.", "r²SCAN+rVV10": -1.278, "r²SCAN": -1.192, "PBEsol": -1.153, "LDA": -1.304, "one-shot HSE06": -1.105}], "agreement": {"margin": 0.03, "all methods": {"on_each_member's_sign": {"agree": 2, "disagree": 0}, "on_each_pair's_order": {"agree": 1, "disagree": 0}}, "r²SCAN against r²SCAN+rVV10": {"on_each_member's_sign": {"agree": 2, "disagree": 0}, "on_each_pair's_order": {"agree": 1, "disagree": 0}, "mean_difference": 0.076, "mean_absolute_difference_as_percent_of_the_mean_size": 6.2, "mean_absolute_difference_in_changes_between_members_as_percent_of_their_mean_size": 20.4}, "PBEsol against r²SCAN+rVV10": {"on_each_member's_sign": {"agree": 2, "disagree": 0}, "on_each_pair's_order": {"agree": 1, "disagree": 0}, "mean_difference": 0.118, "mean_absolute_difference_as_percent_of_the_mean_size": 9.6, "mean_absolute_difference_in_changes_between_members_as_percent_of_their_mean_size": 14.3}, "LDA against r²SCAN+rVV10": {"on_each_member's_sign": {"agree": 2, "disagree": 0}, "on_each_pair's_order": {"agree": 1, "disagree": 0}, "mean_difference": -0.0335, "mean_absolute_difference_as_percent_of_the_mean_size": 2.7, "mean_absolute_difference_in_changes_between_members_as_percent_of_their_mean_size": 15.3}, "one-shot HSE06 against r²SCAN+rVV10": {"on_each_member's_sign": {"agree": 2, "disagree": 0}, "on_each_pair's_order": {"agree": 1, "disagree": 0}, "mean_difference": 0.15, "mean_absolute_difference_as_percent_of_the_mean_size": 12.2, "mean_absolute_difference_in_changes_between_members_as_percent_of_their_mean_size": 45.9}}}, {"quantity": "the solution energy in the middle, against the dopants' and the host's own compounds, in eV for each atom of the first-named dopant", "methods_and_checks": ["Single points, in VASP unless another code is named, on r²SCAN+rVV10 structures that the learned potential PET-MAD searched, at 0 K with static nuclei. One-shot HSE06 is HSE06's energy and levels on r²SCAN+rVV10's orbitals, without self-consistency. Each member is in the lowest form that was found to keep its phase and its dopants' depth, and their sites in those needn't be alike. r²SCAN+rVV10's segregation energies, against 4 estimated from annealed surfaces (Y in ZrO2 and Al2O3, Ca in MgO and Mg in Al2O3): 143% off on average (our mark is 50%), and 3 are too large in size; 4 of 4 have the right sign. This missed our marks. Their trends across dopants, and the solution energies, are unchecked. A search with twice the effort, from another seed, found a lower form, by over 0.05 eV a cell, in 3 of 35 of the dopants' depths that keep their phase. The largest gain was 1.05 eV a cell, or 70% of their mean solution energy."], "members": [{"member": "ZrO2", "note": "Its record lists doubts.", "r²SCAN+rVV10": 1.607, "r²SCAN": 1.608, "PBEsol": 1.537, "LDA": 1.588, "one-shot HSE06": 1.637}, {"member": "Hf0.5Zr0.5O2", "note": "Its record lists doubts.", "r²SCAN+rVV10": 1.495, "r²SCAN": 1.51, "PBEsol": 1.487, "LDA": 1.558, "one-shot HSE06": 1.57}], "agreement": {"margin": 0.03, "all methods": {"on_each_member's_sign": {"agree": 2, "disagree": 0}, "on_each_pair's_order": {"agree": 0, "disagree": 0, "too_close_to_tell": 1}}, "r²SCAN against r²SCAN+rVV10": {"on_each_member's_sign": {"agree": 2, "disagree": 0}, "on_each_pair's_order": {"agree": 1, "disagree": 0}, "mean_difference": 0.008, "mean_absolute_difference_as_percent_of_the_mean_size": 0.5, "mean_absolute_difference_in_changes_between_members_as_percent_of_their_mean_size": 12.5}, "PBEsol against r²SCAN+rVV10": {"on_each_member's_sign": {"agree": 2, "disagree": 0}, "on_each_pair's_order": {"agree": 1, "disagree": 0}, "mean_difference": -0.039, "mean_absolute_difference_as_percent_of_the_mean_size": 2.5, "mean_absolute_difference_in_changes_between_members_as_percent_of_their_mean_size": 55.4}, "LDA against r²SCAN+rVV10": {"on_each_member's_sign": {"agree": 2, "disagree": 0}, "on_each_pair's_order": {"agree": 0, "disagree": 0, "too_close_to_tell": 1}, "mean_difference": 0.022, "mean_absolute_difference_as_percent_of_the_mean_size": 2.6, "mean_absolute_difference_in_changes_between_members_as_percent_of_their_mean_size": 73.2}, "one-shot HSE06 against r²SCAN+rVV10": {"on_each_member's_sign": {"agree": 2, "disagree": 0}, "on_each_pair's_order": {"agree": 1, "disagree": 0}, "mean_difference": 0.0525, "mean_absolute_difference_as_percent_of_the_mean_size": 3.4, "mean_absolute_difference_in_changes_between_members_as_percent_of_their_mean_size": 40.2}}}, {"quantity": "the solution energy in the top layer, against the dopants' and the host's own compounds, in eV for each atom of the first-named dopant", "methods_and_checks": ["Single points, in VASP unless another code is named, on r²SCAN+rVV10 structures that the learned potential PET-MAD searched, at 0 K with static nuclei. One-shot HSE06 is HSE06's energy and levels on r²SCAN+rVV10's orbitals, without self-consistency. Each member is in the lowest form that was found to keep its phase and its dopants' depth, and their sites in those needn't be alike. r²SCAN+rVV10's segregation energies, against 4 estimated from annealed surfaces (Y in ZrO2 and Al2O3, Ca in MgO and Mg in Al2O3): 143% off on average (our mark is 50%), and 3 are too large in size; 4 of 4 have the right sign. This missed our marks. Their trends across dopants, and the solution energies, are unchecked. A search with twice the effort, from another seed, found a lower form, by over 0.05 eV a cell, in 3 of 35 of the dopants' depths that keep their phase. The largest gain was 1.05 eV a cell, or 70% of their mean solution energy."], "members": [{"member": "ZrO2", "note": "Its record lists doubts.", "r²SCAN+rVV10": -0.131, "r²SCAN": -0.103, "PBEsol": -0.093, "LDA": -0.181, "one-shot HSE06": -0.096}, {"member": "Hf0.5Zr0.5O2", "note": "Its record lists doubts.", "r²SCAN+rVV10": -0.281, "r²SCAN": -0.228, "PBEsol": -0.331, "LDA": -0.456, "one-shot HSE06": -0.27}], "agreement": {"margin": 0.03, "all methods": {"on_each_member's_sign": {"agree": 2, "disagree": 0}, "on_each_pair's_order": {"agree": 1, "disagree": 0}}, "r²SCAN against r²SCAN+rVV10": {"on_each_member's_sign": {"agree": 2, "disagree": 0}, "on_each_pair's_order": {"agree": 1, "disagree": 0}, "mean_difference": 0.0405, "mean_absolute_difference_as_percent_of_the_mean_size": 19.7, "mean_absolute_difference_in_changes_between_members_as_percent_of_their_mean_size": 16.7}, "PBEsol against r²SCAN+rVV10": {"on_each_member's_sign": {"agree": 2, "disagree": 0}, "on_each_pair's_order": {"agree": 1, "disagree": 0}, "mean_difference": -0.006, "mean_absolute_difference_as_percent_of_the_mean_size": 21.4, "mean_absolute_difference_in_changes_between_members_as_percent_of_their_mean_size": 58.7}, "LDA against r²SCAN+rVV10": {"on_each_member's_sign": {"agree": 2, "disagree": 0}, "on_each_pair's_order": {"agree": 1, "disagree": 0}, "mean_difference": -0.112, "mean_absolute_difference_as_percent_of_the_mean_size": 54.6, "mean_absolute_difference_in_changes_between_members_as_percent_of_their_mean_size": 83.3}, "one-shot HSE06 against r²SCAN+rVV10": {"on_each_member's_sign": {"agree": 2, "disagree": 0}, "on_each_pair's_order": {"agree": 1, "disagree": 0}, "mean_difference": 0.023, "mean_absolute_difference_as_percent_of_the_mean_size": 11.2, "mean_absolute_difference_in_changes_between_members_as_percent_of_their_mean_size": 16.0}}}]}